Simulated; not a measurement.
{"defect": "Si in place of Hf", "place": "0.7 Å into the amorphous Hf₀.₅Zr₀.₅O₂ from interface 2, the first interface of SiO₂ with Hf₀.₅Zr₀.₅O₂", "stack": "Hf₀.₅Zr₀.₅O₂/SiO₂ on Si(001)", "series": ["Si on the Hf site of amorphous Hf₀.₅Zr₀.₅O₂ in a stack of Hf₀.₅Zr₀.₅O₂/SiO₂ on Si(001), by its depth at interface 2, the first interface of SiO₂ with Hf₀.₅Zr₀.₅O₂"], "model": "The clean cell has 289 atoms and is 10.9 × 10.9 Å in the plane. It repeats 16 Å of Si, 6 Å of amorphous SiO₂, 10 Å of amorphous Hf₀.₅Zr₀.₅O₂ and 6 Å of amorphous SiO₂, with no vacuum. The cell is a periodic stack of 16 Å of Si(001), at its own r²SCAN lattice in the plane, and 10 Å of amorphous Hf₀.₅Zr₀.₅O₂, of about 7.5 g/cm³, with 6 Å of amorphous SiO₂ between them on each side. The channel's two faces have 24 Si–O and 4 Si–H bonds, and 2 Si–Si between their own atoms. The film has just enough oxygen to close every shell. The learned potentials NEP89 and PET-MAD melted the film and cooled it over about 160 ps, with restraints that kept the faces' chosen bonds, the layers and a small dipole, and kept it from crystallising. It was chosen from several such quenches for a clean gap and a weak field in the channel, in r²SCAN, as HfO₂/SiO₂ on Si(001), whose elements were then changed. r²SCAN made and undid 12 defects in it, to let it settle, and relaxed its atoms and its period. A real interface has many local structures, and this is only one model.", "method": "Plane-wave PAW DFT in our DFT code, with waves that fade out about a cutoff of 510 eV and end at 561, the one k-point (¼, ¼, ¼) and 0.01 eV of Gaussian smearing. The meta-GGA r²SCAN and the screened hybrid HSE06 each relaxed all the atoms, at a fixed lattice. The learned potential PET-MAD, which knows no charge, relaxed 48 starts near this site and proposed 17 forms. Rough neutral single points, and then the relaxed states' orbitals, suggested which charges could be stable with the Fermi level between about -1.6 and 2.7 eV on HSE06's scale below. No charge past ±4 was tried, nor past ±2 in a cell that differs from the clean one only by an O atom or an added H. r²SCAN relaxed the likeliest forms, and some that were built by rule, with the charge 0, −1 or −2. In each charge that it held, it also relaxed any new form among the lowest two that another learned potential found from those forms and 32 or more distortions. That search had two rounds, whose starts and forms are counted together, repeats included. The second had more and other distortions, and handed up to twice as many forms to r²SCAN. HSE06 relaxed the lowest of them and further starts, with the charge 0 or −1. Each charge's lowest state was then solved again, in every functional, with a free spin and a search for lower electronic states. A charge counts only if it stays at the defect. Its periodic images are removed by this study's own solution of Komsa and Pasquarello's model, with a Gaussian charge and a fitted dipole between layers of calculated permittivity, lined up at the far atoms. As a check, HSE06 relaxed each state again in a cell of twice the area, without that search. A layer's band edges are calculated apart, in the same functional on a k-mesh, and lined up by the potential at its inner atoms. They are the bulk material's, and lack a thin layer's confinement, though a monolayer's are those of the lone sheet. A crystal's have r²SCAN's shift from spin–orbit coupling, which nothing else has, and a glass's lie in the tails of its bands. No energy has vibrations or temperature.", "known_errors": "Against 10 measured levels of dangling bonds at Si and SiC under SiO₂, HSE06 was 0.58 eV off on average (28% of the gap). That failed our check, as it did no better between like cases than predicting no change. On Si its +1/0 levels were on average 0.31 eV too low (28%), and its 0/−1 levels 0.13 eV too high (12%). On SiC those of a C adatom over a second-layer C, which may not be the measured centre, were 2.01 eV too high (62%). Against 46 measured levels of main-group defects in bulk crystals, placed in the middle of such stacks' channels, HSE06 gave a value for 43, and was 0.13 eV off on average (7% of the gap). That missed our marks, but beat predicting no change between like cases. Against 24 measured levels of transition metals placed likewise, HSE06 was 0.18 eV off on average (13% of the gap). That passed our check. Against 9 measured levels in insulators, which are less surely assigned, HSE06 gave a value for 7, and was 0.54 eV off on average (8% of the insulator's calculated gap), mostly too low. That missed our marks, but beat predicting no change between like cases. Against 36 measured valence offsets at insulators, HSE06 was 0.73 eV off on average (36% of their size), mostly too low. That missed our marks, but beat predicting no change between like cases. HSE06's isotropic hyperfine couplings were a median of 22% from 9 measured ones. That missed our marks, but beat predicting no change between like cases. This stack's HSE06 barrier for holes from Si into amorphous SiO₂, as a mean over its interfaces, is 0.60 eV (13%) under the median of 4 laboratories' measurements. This stack's HSE06 barrier for electrons from the valence edge of Si into amorphous SiO₂, as a mean over its interfaces, is 0.63 eV (15%) under the median of 2 laboratories' measurements. A 4×4 k-mesh moved r²SCAN's formation energies of seven defects by up to 0.03 eV (about 1%) in a stack on Si that is 12 Å wide, and a Si vacancy's by 0.18 eV (about 5%) in one of 11 Å. The search for forms had one round unless the method says two, and it can miss a lower one, above all in a glass. After one round, a harder search put some charge over 0.1 eV lower in r²SCAN in 18 of 70 random defects, by 0.55 eV on average (19% of those formation energies) and up to 1.3. After two, a third round did so in 8 of 50 others, by 0.47 eV on average (23% of those formation energies) and up to 1.0. A state with fewer than two unpaired electrons had our DFT code's light search for lower electronic states, and its standard one lowered none of 180 such states. In 139 defects, VASP's r²SCAN levels on the same structures differed by 0.02 eV on average (0.8% of the first layer's HSE06 gap).", "notes": ["A cell of twice the area moves HSE06's energy of charge 0 by +0.24 eV, so the values aren't converged to better than that.", "None of the other charges that were tried gave HSE06 a deep level in that range. This cell can't show a shallow level.", "The defect may have further levels in its own layer's wider gap, since a charge whose orbital lies in the bands of Si can't be kept on it here."], "conventions": "Edges, levels and orbitals count from each functional's own valence edge of Si, where that layer comes nearest to the defect. A formation energy has the Fermi level there, and exchanges atoms with Si and hcp Hf. A solid element has its r²SCAN structure, a dense k-mesh, and no spin unless it's Cr, Mn, Fe, Co or Ni. A hybrid's energy for a metal is a doubtful zero, as the program often warned there of an unstable state, and its search lowered Co and Ni by 0.1 to 0.3 eV an atom. Atoms keep their numbers in the clean stack. The near atoms' places count from the defect's centre, with z across the layers. Each is at its periodic image nearest that, so a bond may cross the cell's edge. An IAO charge is an atom's charge in our DFT code's intrinsic atomic orbitals.", "the_site_in_the_clean_stack_in_HSE06": {"atoms": [{"atom": "Hf239", "bonds_angstrom": ["O 1.977", "O 1.979", "O 2.100", "O 2.117", "O 2.206", "O 2.510"], "iao_charge": 1.62}]}, "band_edges_eV": {"HSE06": {"Si": {"valence": 0.0, "conduction": 1.13}, "amorphous SiO₂": {"valence": -3.47, "conduction": 4.0}, "amorphous Hf₀.₅Zr₀.₅O₂": {"valence": -3.11, "conduction": 2.19}}, "HISS": {"Si": {"valence": 0.0, "conduction": 1.41}, "amorphous SiO₂": {"valence": -3.99, "conduction": 4.55}, "amorphous Hf₀.₅Zr₀.₅O₂": {"valence": -3.54, "conduction": 2.56}}, "TASK": {"Si": {"valence": 0.0, "conduction": 1.0}, "amorphous SiO₂": {"valence": -3.22, "conduction": 5.27}, "amorphous Hf₀.₅Zr₀.₅O₂": {"valence": -2.85, "conduction": 2.15}}, "r²SCAN": {"Si": {"valence": 0.0, "conduction": 0.76}, "amorphous SiO₂": {"valence": -2.88, "conduction": 3.48}, "amorphous Hf₀.₅Zr₀.₅O₂": {"valence": -2.64, "conduction": 1.58}}, "G₀W₀ from HSE06, in the bulk crystal, on HSE06's scale, with no like correction to the defect's levels": {"known_error": "G₀W₀'s edges aren't shown to be better than the hybrids'. It has no vertex terms or vibrations, its gap of Si is 1.41 eV, or 26% over the 1.12 measured at room temperature, and a start from r²SCAN made seven crystals' gaps 6 to 15% narrower.", "Si": {"valence": -0.55, "conduction": 0.86}}}, "lowest held charges as the Fermi level rises through the gap of Si": {"HSE06": ["0"], "HISS": ["0"], "TASK": ["0"], "r²SCAN": ["0"]}, "charge_states": [{"charge": "0", "formation_energy_eV": {"HSE06": 2.35, "HISS": 2.5, "r²SCAN": 2.55}, "in_HSE06": {"net_spin_moment_mu_B": 0, "atoms": [{"atom": "Si290", "bonds_angstrom": {"O215": 1.629, "O241": 1.631, "O231": 1.646, "O256": 1.666}, "bond_angles_degrees": [98.1, 103.9, 107.0, 107.6, 116.0, 121.8], "iao_charge": 1.75}, {"atom": "Zr136", "bonds_angstrom": {"O226": 1.989, "O124": 2.008, "O167": 2.034, "O238": 2.104, "O288": 2.113}, "iao_charge": 1.61, "iao_charge_in_the_clean_stack": 1.62}, {"atom": "O165", "bonds_angstrom": {"Zr148": 2.034, "Zr168": 2.2, "Zr274": 2.286}, "bond_angles_degrees": [104.5, 106.9, 112.6], "iao_charge": -0.82, "iao_charge_in_the_clean_stack": -0.82}, {"atom": "Zr174", "bonds_angstrom": {"O125": 1.952, "O193": 1.981, "O172": 2.009, "O270": 2.042, "O279": 2.304}, "iao_charge": 1.6, "iao_charge_in_the_clean_stack": 1.64}, {"atom": "O263", "bonds_angstrom": {"Hf182": 2.001, "Zr274": 2.05, "Zr144": 2.09}, "bond_angles_degrees": [107.5, 110.3, 133.3], "iao_charge": -0.73, "iao_charge_in_the_clean_stack": -0.81}, {"atom": "O215", "bonds_angstrom": {"Si290": 1.629, "Hf182": 2.147, "Zr208": 2.321}, "bond_angles_degrees": [88.5, 98.2, 173.2], "iao_charge": -0.85, "iao_charge_in_the_clean_stack": -0.76}, {"atom": "Zr274", "bonds_angstrom": {"O151": 1.949, "O263": 2.05, "O196": 2.148, "O273": 2.161, "O279": 2.161, "O165": 2.286}, "iao_charge": 1.61, "iao_charge_in_the_clean_stack": 1.59}], "new_bonds_angstrom": {"O165–Zr274": 2.29, "Zr208–O215": 2.32, "O215–Si290": 1.63, "O231–Si290": 1.65, "O241–Si290": 1.63, "O256–Si290": 1.67}, "broken_bonds_angstrom": {"Zr136–O165": 2.84, "Zr174–O263": 3.91, "O215–Zr274": 3.56}, "largest_move_of_a_host_atom_angstrom": {"within 5 Å": 1.52, "beyond": 0.5}, "included_correction_for_periodic_images_eV": 0.0, "near_atoms_angstrom": {"Si290": [0.0, 0.0, 0.0], "O215": [1.61, 0.03, 0.27], "O241": [-0.21, -0.16, -1.61], "O231": [-1.02, 1.04, 0.77], "O256": [-0.33, -1.48, 0.7], "O273": [0.97, -0.22, 2.69], "O121": [-2.81, -0.49, -0.32], "O132": [-0.05, 2.88, -0.64], "Zr208": [1.78, -1.97, 1.44], "Si254": [-0.88, 0.02, -3.07], "Zr216": [-2.15, -2.4, 0.4], "O173": [1.48, -2.95, -0.64], "Hf285": [-0.79, 3.08, 1.31], "Hf253": [-3.27, 0.82, 1.26], "O156": [-2.42, 0.46, -2.83], "O197": [-2.99, -0.95, 2.09], "Hf182": [3.72, 0.3, 0.55], "O151": [-0.01, 2.33, 3.15], "O263": [3.06, 1.69, 1.83], "Zr274": [1.79, 1.63, 3.44], "O125": [3.44, -0.98, 2.42], "O279": [2.17, 0.0, 4.79], "O196": [2.81, 3.52, 3.33], "Zr144": [4.64, 3.01, 2.2], "Zr174": [4.06, -1.2, 4.25], "O167": [-0.41, 2.95, 5.62], "O165": [2.27, 2.52, 5.48], "O270": [-4.96, -1.97, 3.9], "O238": [1.04, -5.43, 3.85], "O193": [3.82, -3.04, 4.95], "O172": [4.66, 0.27, 5.47], "O124": [-0.91, -4.8, 5.34], "Zr148": [2.99, 0.96, 6.57], "Zr136": [0.52, 4.75, 5.76], "Zr168": [3.78, 4.09, 5.16], "O288": [2.46, -5.42, 6.19], "O226": [0.22, 4.28, 7.67]}}, "change of HSE06's formation energy in a cell of twice the area, eV": 0.24, "higher_forms_without_the_electronic_search": {"HSE06": [{"eV_higher": 0.11, "net_spin_moment_mu_B": 0, "new_bonds_angstrom": {"O132–Si290": 1.65, "O165–Zr274": 2.25, "Zr208–O215": 2.27, "O215–Si290": 1.63, "O231–Si290": 1.66, "O241–Si290": 1.63}, "broken_bonds_angstrom": {"O132–Hf285": 3.1, "Zr136–O165": 2.89, "Zr174–O263": 3.86, "O200–Zr208": 3.05, "Zr208–O277": 2.92, "O215–Zr274": 3.52}}], "r²SCAN": [{"eV_higher": 0.14, "net_spin_moment_mu_B": 0, "new_bonds_angstrom": {"O132–Si290": 1.65, "O165–Zr274": 2.27, "Zr208–O215": 2.3, "O215–Si290": 1.63, "O231–Si290": 1.67, "O241–Si290": 1.63}, "broken_bonds_angstrom": {"O132–Hf285": 3.08, "Zr136–O165": 2.84, "Zr174–O263": 3.89, "O200–Zr208": 2.99, "O215–Zr274": 3.52}}, {"eV_higher": 0.85, "net_spin_moment_mu_B": 0, "new_bonds_angstrom": {"O165–Zr274": 2.18, "O215–Si290": 1.61, "Zr216–O241": 1.96, "O231–Si290": 1.61, "O256–Si290": 1.64, "O273–Si290": 1.64}, "broken_bonds_angstrom": {"Zr136–O165": 2.84, "Zr174–O263": 3.53, "O197–Zr216": 3.56, "Zr208–O273": 2.97, "O215–Zr274": 3.56, "Zr216–O284": 3.33}}, {"eV_higher": 1.39, "net_spin_moment_mu_B": 0, "new_bonds_angstrom": {"O137–Zr174": 2.38, "O137–Zr283": 2.76, "O142–Zr144": 2.59, "Zr208–O215": 2.13, "O215–Si290": 1.66, "Zr216–O231": 2.14, "O231–Si290": 1.65, "O241–Si290": 1.64, "O256–Zr274": 2.16, "O256–Hf285": 2.13, "O256–Si290": 1.64}, "broken_bonds_angstrom": {"O137–Zr148": 2.83, "Zr174–O263": 4.33, "Zr208–O256": 4.09, "O215–Zr274": 3.11, "Zr216–O256": 4.56, "O231–Hf285": 3.6}}]}}], "to_add_to_HSE06's_formation_energies_eV": {"with Si from amorphous SiO₂ that is in equilibrium with the element O": 8.58}, "charges_tried_and_not_held": {"HSE06": {"−1": "an electron lay in the stack's own empty states, wholly or in part"}, "r²SCAN": {"−1": "an electron lay in the stack's own empty states, wholly or in part", "−2": "an electron lay in the stack's own empty states, wholly or in part"}}, "agreement_of_the_functionals": {"formation_energies_of_one_sign": "1 of 1"}, "run_times": ["r²SCAN relaxation in our DFT code (289 atoms): 153 s on 16 vCPUs (AMD EPYC).", "search of the defect's forms with the learned potential PET-MAD, 2 runs (289 atoms): 238 to 346 s each on 16 vCPUs (Intel Xeon).", "r²SCAN single point with a search for lower states in our DFT code (289 atoms): 189 s on 32 vCPUs (AMD EPYC).", "r²SCAN rough single points on the proposed forms in our DFT code, 5 runs (289 atoms): 60 to 300 s each on 16 vCPUs (AMD EPYC 9755, Intel Xeon 6975P-C).", "r²SCAN relaxation in our DFT code, 13 runs (289 atoms): 15 to 39 s each on one H100.", "relaxations with a learned potential, and not DFT, 2 runs (289 atoms): 11 to 16 s each on one shared H100.", "r²SCAN single point with a search for lower states in our DFT code (289 atoms): 21 s on one H100.", "HSE06 relaxation in our DFT code (289 atoms): 484 s on 32 vCPUs (AMD EPYC).", "HSE06 single point with a search for lower states in our DFT code (289 atoms): 1,316 s on 32 vCPUs (AMD EPYC).", "HSE06 relaxation in our DFT code, 4 runs (289 to 578 atoms): 26 to 117 s each on one H100.", "HSE06 single point with a search for lower states in our DFT code (289 atoms): 67 s on one H100.", "HISS single point with a search for lower states in our DFT code (289 atoms): 85 s on one H100.", "HISS single point with a search for lower states in our DFT code (289 atoms): 1,552 s on 32 vCPUs (AMD EPYC).", "TASK single point with a search for lower states in our DFT code (289 atoms): 27 s on one H100.", "TASK single point with a search for lower states in our DFT code (289 atoms): 173 s on 32 vCPUs (AMD EPYC).", "HSE06 relaxation in our DFT code (578 atoms): 70 s on one H200."]}